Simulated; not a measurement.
{"material": "Two layers of GaSe-type GaInSe₂ (Se–Ga–In–Se from the bottom), antiparallel", "series": ["One layer on GaSe-type GaInSe₂ (Se–Ga–In–Se from the bottom), antiparallel, on a common lattice: the upper layer changes", "GaSe-type GaInSe₂ (Se–Ga–In–Se from the bottom) on one layer, antiparallel, on a common lattice: the lower layer changes"], "method": "Plane-wave PAW DFT in VASP, with static nuclei and a dipole correction, for a free-standing stack. It's relaxed in r²SCAN+rVV10 at 480 eV and 12×12 k-points, and again in each of rev-vdW-DF2, optB86b-vdW and LDA, on that method's own lattice. The lattice is the lone layer's. HSE06-D3(BJ) gives single points on the r²SCAN+rVV10 structures, at 350 eV and 6×6 k-points. Levels are generalised Kohn–Sham ones, on the mesh and the lines of symmetry, or for HSE06 on its mesh and at the main method's edges and valleys. Spin–orbit coupling is left out unless it's named, and starts with spin were tried in r²SCAN+rVV10. Each layer's type of structure is assumed, and it may never have been made in that form. The whole upper layer is shifted along the cell's long diagonal, and at each shift only its mean place in the plane is held. Each stacking keeps its symmetry, which in the hollows is threefold. Barriers and stresses are read from a Fourier series through those energies and slopes. Real bilayers switch by moving their walls, so the barrier gives no coercive field. The FFT grids are set by hand, so that compared runs share them, and VASP warns wherever one is under its accurate size.", "definitions": "In the eclipsed stacking the facing anions lie over each other, and the hollow ones are a third and two thirds of the cell's long diagonal from it. A stacking's letters are its planes' sites from the bottom, with capitals for the anions and a space between layers. Two layers are parallel if the sites run the same way from the first plane of each to its second. The binding energy is against the layers alone on the same lattice, per area of one interface, and a spacing is between the facing planes of atoms. The potential's step is the electrostatic potential in the vacuum above less that below, and so is positive where the dipole points up. An electron's vacuum level is that much higher below than above. The polarisation is the dipole per area, which is ε₀ times the step. The moved electrons are those that cross the middle of a gap as the layers are put together.", "known_errors": ["Against measurements, r²SCAN+rVV10's mean absolute error, as a share of their mean, is 16% for the steps of BN's and four dichalcogenides' parallel stacks of 2 to 6 layers (chiefly Wang et al., arXiv:2108.07659, and Cao et al., arXiv:2407.20303; 14 values, mostly too low; 18% in changes between like cases, with 13 of 16 the right way; mark met); 2.8% for a BN bilayer's steps up to 1.7 GPa (arXiv:2609.30491; 5 values, mostly too high; 13% in changes between like cases, with 10 of 10 the right way; mark met); 6% for the splittings at K between the layers of WSe₂ (2 values; 36% in changes between like cases, with 1 of 1 the right way; mark met); 7% for bilayers' shear modes (10 values, mostly too low; 29% in changes between like cases, with 4 of 4 the right way; mark met); 6% for their breathing modes (7 values, mostly too low; 48% in changes between like cases, with 5 of 5 the right way; mark met); 51% for a shear wall's width in WS₂ (Weston et al., arXiv:1911.12664, who don't define it; 1 value, too high; mark missed); 0.3% for hexagonal layers' lattice constants, against their bulk crystals' (11 values, mostly too high; 2.2% in changes between like cases, with 53 of 53 the right way; mark met); 1.6% for the distances between layers' middles, against their bulk crystals' (13 values, mostly too high; 3.4% in changes between like cases, with 67 of 67 the right way; mark met). The marks are our own, and were set beforehand.", "Barriers and binding energies weren't checked against measurements. In an early sample of these bilayers, the bridge's energy differs from the RPA's by 6% (40 cases, and 30% at worst) in r²SCAN+rVV10, and by 77% (40 cases, mostly above, and 124% at worst) in HSE06-D3(BJ). Neither the RPA nor HSE06-D3(BJ) has its own spacings, on which that energy depends steeply.", "The LDA has no long-range dispersion. Its binding energies in an early sample of bilayers differ from r²SCAN+rVV10's by 34% (144 cases, mostly below, and 50% at worst).", "In an early sample, Quantum ESPRESSO differs from VASP by 7% (47 cases, mostly below, and at worst −9.9 against +1.9 mV) in the step, and 11% (56 cases, mostly below, and 18% at worst) in the bridge's energy. Each such percentage is the sum of the differences' sizes over the sum of the values'. A later case can differ by more than the sample's worst.", "A Janus layer's own step differs between the codes through Quantum ESPRESSO's potentials, which were made for PBE. In one MoSSe layer its step is 11% under VASP's with PseudoDojo's and 5% over with SG15's, while harder potentials move VASP's by under 2%.", "Band edges and gaps weren't checked against measurements. These methods' gaps, HSE06's included, are usually under a free layer's quasiparticle gap."], "doubts": ["Some of these results are doubtful; see the notes after them."], "layers_from_the_bottom": [{"layer": "GaSe-type GaInSe₂ (Se–Ga–In–Se from the bottom)", "structure": "of GaSe's type", "r²SCAN+rVV10": {"own_lattice_constant_A": 3.873, "strain_percent": 0.0, "size_of_its_own_step_V": 0.255}}], "symmetry": "The two hollow stackings aren't related by symmetry, so they can differ in energy, and their dipoles needn't be opposite.", "lattice_constant_A": {"r²SCAN+rVV10": 3.873, "rev-vdW-DF2": 3.904, "optB86b-vdW": 3.893, "LDA": 3.823}, "binding_energy_in_the_lower_hollow_meV_per_A2": {"r²SCAN+rVV10": 14.78, "LDA": 9.61}, "stackings": {"first hollow": {"sites": "AbbA BaaB", "spacing_A": {"r²SCAN+rVV10": 3.242, "rev-vdW-DF2": 3.156, "optB86b-vdW": 3.148, "LDA": 3.028}, "potential's_step_mV": {"r²SCAN+rVV10": -492.1, "rev-vdW-DF2": -374.2, "optB86b-vdW": -401.0, "LDA": -451.4, "HSE06-D3(BJ)": -496.9}, "upward_force_left_on_the_upper_layer_eV_per_A_per_cell": {"HSE06-D3(BJ)": -0.087}, "electrons_moved_up_1e12_per_cm2": {"r²SCAN+rVV10": [-0.51]}, "shear_mode_of_rigid_layers_per_cm": {"r²SCAN+rVV10": 12.1, "optB86b-vdW": 12.1, "LDA": 12.8}, "breathing_mode_of_rigid_layers_per_cm": {"r²SCAN+rVV10": 24.1, "rev-vdW-DF2": 24.5, "optB86b-vdW": 24.8, "LDA": 25.9}, "gap_eV": {"r²SCAN+rVV10": 1.486, "rev-vdW-DF2": 0.943, "rev-vdW-DF2 with spin–orbit coupling": 0.913, "optB86b-vdW": 1.011, "LDA": 1.065, "HSE06": 1.866}, "valence_and_conduction_edges_against_the_vacuum_above_eV": {"r²SCAN+rVV10": [-6.099, -4.614], "rev-vdW-DF2": [-5.969, -5.026], "rev-vdW-DF2 with spin–orbit coupling": [-5.927, -5.014], "optB86b-vdW": [-5.951, -4.94], "LDA": [-5.954, -4.89], "HSE06": [-6.331, -4.465]}, "their_places": {"r²SCAN+rVV10": ["0.18 of the way from Γ to K, with 33% and 67% on the layers from the bottom", "Γ, with 71% and 29% on the layers from the bottom"], "rev-vdW-DF2 with spin–orbit coupling": ["0.19 of the way from Γ to K, with 37% and 63% on the layers from the bottom", "Γ, with 61% and 39% on the layers from the bottom"], "HSE06": ["0.17 of the way from Γ to M, with 34% and 66% on the layers from the bottom", "Γ, with 72% and 28% on the layers from the bottom"]}}, "second hollow": {"sites": "AbbA CbbC", "energy_over_the_first_hollow_meV_per_cell": {"r²SCAN+rVV10": 1.63, "LDA": -2.16, "HSE06-D3(BJ)": -5.72}, "spacing_A": {"r²SCAN+rVV10": 3.196, "rev-vdW-DF2": 3.064, "optB86b-vdW": 3.075, "LDA": 2.928}, "potential's_step_mV": {"r²SCAN+rVV10": -501.7, "rev-vdW-DF2": -384.3, "optB86b-vdW": -411.3, "LDA": -465.6, "HSE06-D3(BJ)": -503.6}, "upward_force_left_on_the_upper_layer_eV_per_A_per_cell": {"HSE06-D3(BJ)": -0.09}, "electrons_moved_up_1e12_per_cm2": {"r²SCAN+rVV10": [-0.17]}, "shear_mode_of_rigid_layers_per_cm": {"r²SCAN+rVV10": 12.7, "optB86b-vdW": 13.7, "LDA": 15.0}, "breathing_mode_of_rigid_layers_per_cm": {"r²SCAN+rVV10": 22.3, "rev-vdW-DF2": 22.7, "optB86b-vdW": 22.7, "LDA": 23.2}, "gap_eV": {"r²SCAN+rVV10": 1.462, "rev-vdW-DF2": 0.904, "rev-vdW-DF2 with spin–orbit coupling": 0.876, "optB86b-vdW": 0.979, "LDA": 1.013, "HSE06": 1.844}, "valence_and_conduction_edges_against_the_vacuum_above_eV": {"r²SCAN+rVV10": [-6.079, -4.618], "rev-vdW-DF2": [-5.935, -5.03], "rev-vdW-DF2 with spin–orbit coupling": [-5.893, -5.018], "optB86b-vdW": [-5.921, -4.942], "LDA": [-5.907, -4.893], "HSE06": [-6.309, -4.465]}, "their_places": {"r²SCAN+rVV10": ["0.18 of the way from Γ to K, with 34% and 66% on the layers from the bottom", "Γ, with 70% and 30% on the layers from the bottom"], "rev-vdW-DF2 with spin–orbit coupling": ["0.19 of the way from Γ to K, with 38% and 62% on the layers from the bottom", "Γ, with 59% and 41% on the layers from the bottom"], "HSE06": ["0.18 of the way from Γ to K, with 34% and 66% on the layers from the bottom", "Γ, with 71% and 29% on the layers from the bottom"]}}, "bridge": {"sites": "midway between the hollows", "energy_over_the_first_hollow_meV_per_cell": {"r²SCAN+rVV10": 16.05, "LDA": 15.52, "HSE06-D3(BJ)": 20.76}, "spacing_A": {"r²SCAN+rVV10": 3.341, "LDA": 3.129}, "potential's_step_mV": {"r²SCAN+rVV10": -486.7, "LDA": -442.1, "HSE06-D3(BJ)": -490.8}, "upward_force_left_on_the_upper_layer_eV_per_A_per_cell": {"HSE06-D3(BJ)": -0.087}}, "eclipsed": {"sites": "AbbA AccA", "energy_over_the_first_hollow_meV_per_cell": {"r²SCAN+rVV10": 73.9, "LDA": 64.79, "HSE06-D3(BJ)": 113.48}, "spacing_A": {"r²SCAN+rVV10": 3.902, "rev-vdW-DF2": 3.804, "optB86b-vdW": 3.798, "LDA": 3.736}, "potential's_step_mV": {"r²SCAN+rVV10": -460.0, "rev-vdW-DF2": -329.5, "optB86b-vdW": -356.8, "LDA": -403.1, "HSE06-D3(BJ)": -466.6}, "upward_force_left_on_the_upper_layer_eV_per_A_per_cell": {"HSE06-D3(BJ)": -0.078}}}, "sliding_between_the_hollows": {"change_in_the_step_from_the_first_to_the_second_mV": {"r²SCAN+rVV10": -9.7, "rev-vdW-DF2": -10.1, "optB86b-vdW": -10.3, "LDA": -14.2, "HSE06-D3(BJ)": -6.7}, "half_the_change_in_polarisation_pC_per_m": {"r²SCAN+rVV10": 0.043, "rev-vdW-DF2": 0.045, "optB86b-vdW": 0.046, "LDA": 0.063, "HSE06-D3(BJ)": 0.03}, "methods_agree_on_that_change's_sign": "yes", "methods_agree_on_the_lower_hollow": "no", "barrier_from_the_lower_hollow_meV_per_cell": {"r²SCAN+rVV10": 16.13, "LDA": 17.73}, "barrier_from_the_lower_hollow_meV_per_A2": {"r²SCAN+rVV10": 1.242, "LDA": 1.401}, "barrier_from_the_higher_hollow_meV_per_cell": {"r²SCAN+rVV10": 14.51, "LDA": 15.58}, "largest_shear_stress_out_of_the_lower_hollow_MPa": {"r²SCAN+rVV10": 272.0, "LDA": 346.0}}, "r²SCAN+rVV10_along_the_long_diagonal": {"shift_from_the_eclipsed_stacking_A": [0.0, 1.118, 2.236, 2.795, 3.354, 3.913, 4.472, 5.59], "energy_meV_per_cell": [73.9, 46.18, 0.0, 8.55, 16.05, 10.43, 1.63, 47.38], "spacing_A": [3.902, 3.605, 3.242, 3.297, 3.341, 3.276, 3.196, 3.612], "potential's_step_mV": [-460.0, -468.8, -492.1, -487.4, -486.7, -494.1, -501.7, -471.6]}, "r²SCAN+rVV10_structure_in_the_first_hollow": {"cell_A": [[3.3537, -1.9363, 0.0], [3.3537, 1.9363, 0.0], [0.0, 0.0, 28.0]], "fractional_positions": {"Se": "0.0000 0.0000 0.2607; 0.0000 0.0000 0.4421; 0.3333 0.3333 0.5579; 0.3333 0.3333 0.7394", "Ga": "0.3333 0.3333 0.3006; 0.0000 0.0000 0.5978", "In": "0.3333 0.3333 0.3939; 0.0000 0.0000 0.6912"}}, "notes_on_the_results": {"doubts": ["In r²SCAN+rVV10 a smooth curve misses the calculated energies or slopes by over 5% of the barrier, so what is read from that curve is rough. r²SCAN+rVV10's curve is instead drawn through its energies alone, since its forces can ripple across the FFT grid."]}, "run_times": ["r²SCAN+rVV10 relaxation in VASP, 3 runs (4 atoms): 171 to 570 s each on 8 vCPUs (AMD EPYC).", "r²SCAN+rVV10 relaxation in VASP, 3 runs (8 atoms): 668 to 1,101 s each on 16 vCPUs (AMD EPYC).", "r²SCAN+rVV10 relaxation in VASP, 6 runs (8 atoms): 555 to 907 s each on 32 vCPUs (AMD EPYC, Intel Xeon).", "r²SCAN+rVV10 single point and bands in VASP, 2 runs (8 atoms): 295 to 340 s each on 32 vCPUs (AMD EPYC).", "r²SCAN+rVV10 single points in VASP, 2 runs (8 atoms): 1,017 to 1,217 s each on 16 vCPUs (AMD EPYC, Intel Xeon).", "rev-vdW-DF2 relaxation in VASP, 5 runs (4 to 8 atoms): 78 to 473 s each on 8 vCPUs (AMD EPYC, Intel Xeon).", "rev-vdW-DF2 relaxation in VASP, 5 runs (8 atoms): 199 to 457 s each on 16 vCPUs (AMD EPYC, Intel Xeon).", "rev-vdW-DF2 single point and bands in VASP, 2 runs (8 atoms): 145 to 218 s each on 16 vCPUs (AMD EPYC, Intel Xeon).", "rev-vdW-DF2 single point and bands with spin–orbit coupling in VASP, 2 runs (8 atoms): 608 to 642 s each on 32 vCPUs (AMD EPYC).", "rev-vdW-DF2 single points in VASP, 2 runs (8 atoms): 543 to 562 s each on 8 vCPUs (AMD EPYC).", "optB86b-vdW relaxation in VASP, 5 runs (4 to 8 atoms): 112 to 392 s each on 8 vCPUs (AMD EPYC, Intel Xeon).", "optB86b-vdW relaxation in VASP, 5 runs (8 atoms): 321 to 524 s each on 16 vCPUs (AMD EPYC).", "optB86b-vdW single point and bands in VASP, 2 runs (8 atoms): 148 to 186 s each on 16 vCPUs (AMD EPYC).", "optB86b-vdW single points in VASP, 2 runs (8 atoms): 1,182 to 1,199 s each on 8 vCPUs (AMD EPYC).", "LDA relaxation in VASP, 5 runs (4 to 8 atoms): 41 to 300 s each on 8 vCPUs (AMD EPYC, Intel Xeon).", "LDA relaxation in VASP, 5 runs (8 atoms): 311 to 633 s each on 16 vCPUs (AMD EPYC, Intel Xeon).", "LDA single point and bands in VASP, 2 runs (8 atoms): 107 to 161 s each on 16 vCPUs (AMD EPYC, Intel Xeon).", "LDA single points in VASP, 2 runs (8 atoms): 672 to 960 s each on 8 vCPUs (AMD EPYC).", "HSE06-D3(BJ) single point in VASP, 4 runs (8 atoms): 293 to 762 s each on 32 vCPUs (AMD EPYC, Intel Xeon).", "r²SCAN+rVV10 single points with spin in VASP, 2 runs (8 atoms): 1,117 to 1,594 s each on 16 vCPUs (AMD EPYC, Intel Xeon).", "r²SCAN+rVV10 single points of the layers, together and alone, in VASP, 2 runs (8 atoms): 363 to 466 s each on 16 vCPUs (AMD EPYC)."]}